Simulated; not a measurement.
{"formula": "MnRh4ZnGa2", "space_group": "P4/mmm", "property": "magnetic moments under pressure", "method": {"name": "r²SCAN, from cells of slightly less and more volume with the shape and atoms relaxed, at 0 K", "program": "dft", "known_error": "In our tests of r²SCAN on three strongly magnetic metals, the net moment's fall with pressure was within 12% of the measured one in two of them, but three times too small in YFe₂, and in 29 crystals whose d ln m/d ln V was 1 or more, another meta-GGA found no magnetic order in half, and typically differed by a factor of two in the rest."}, "notes": ["The remaining notes are on the crystal's structure and ground state.", "r²SCAN can give a metal moments that are too large, or that the real one lacks, and can choose the wrong order."], "structure": {"cell": {"a": 4.241, "c": 6.003}, "sites": [["Mn", "1a", 0, 0, 0], ["Rh", "4i", 0, 0.5, 0.2521], ["Zn", "1d", 0.5, 0.5, 0.5], ["Ga", "1b", 0, 0, 0.5], ["Ga", "1c", 0.5, 0.5, 0]], "relaxed_in": "r²SCAN", "starting_structure": "a calculated one from the Open Quantum Materials Database"}, "values": {"log_moment_slope_with_log_volume": 0.44, "hydrostatic_bulk_modulus_GPa": 203}, "ground_state": {"method": "r²SCAN", "program": "dft", "energy_above_hull_meV_per_atom": 0, "magnetic_order": "antiferromagnetic"}, "notes_on_the_results": {"notes": ["With 2% less and more volume (steps of 0.02 in ln V), and the shape and atoms relaxed, in the same magnetic order, the pressure changes by +4.26 and −3.86 GPa, which is a bulk modulus of 203 GPa. Each 1% of volume changes a by 0.33% and c by 0.33%.", "The integral of the spin density's size, which is 0.58 μB per atom, changes by −0.89% when squeezed and by +0.87% when stretched, so d ln m/d ln V is 0.44."]}, "run_times": {"this_property": ["r²SCAN relaxation in a fixed cell, 8 runs (16 atoms, 384 k-points, spin-polarised): from 38 s (1 step) to 2.0 min (3 steps) on 16 vCPUs (Intel Xeon), summing to 8.6 min."]}}